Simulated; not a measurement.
{"material": "amorphous Mg₀.₈La₀.₂O₁.₁ on GaN", "family": "amorphous insulators on GaN and silicon carbide", "design": {"channel": "GaN", "host": "Mg", "guest": "La", "share": 0.2, "nitrogen": 0}, "what": "one cell of amorphous Mg₀.₈La₀.₂O₁.₁", "formula": "La12Mg48O66", "method": "Quenched from the melt with the learned potential PET-MAD, which also gave the vibrations, and relaxed with its cell in r²SCAN (our DFT code). The gap with vibrations is from one snapshot, so its difference from the gap at rest is noisy. A gap is at Γ. It passes over one filled level for every 20 anions, and up to as many empty ones that are spread over fewer than ten atoms. The optical permittivity is from r²SCAN in VASP.", "check_against_measurements": {"summary": "Barriers for holes were compared with 18 photoemission values from three groups, mostly of simple oxides on GaN. A change of insulator within one group's values was 0.63 eV off, against 1.03 eV for predicting no change, but among the metal oxides alone it was hardly better than predicting no change. Barriers for electrons failed the same check (1.6 eV off, no better than no change), and oxynitrides, the interface's own dipole and the other properties are unchecked.", "properties": {"barrier for holes": {"bar": "missed, with an error in a change of 0.63 eV, where 0.5 was allowed and predicting no change gives 1.03", "least_change_taken_as_resolved": "0.65 eV"}}, "failed": {"barrier for electrons": "an error in a change of 1.63 eV, against a bar of 0.50 and 1.60 for predicting no change"}}, "known_limit": "Against 12 measured cases on GaN and SiC, ten of this method's conduction edges were within about 0.8 eV, as often high as low. MgO's was about 3 eV too low, and that of an oxide of Al and Ti 1.5 eV too high. So a change in the barrier for electrons between insulators was no better than predicting none.", "caveats": ["By our own rule, a cell is partly crystallised if its cations' strongest Bragg peak is over half a perfect crystal's. Glassy ones have 0.15 to 0.4 of it, and some lie between.", "The hybrid's gaps of these glasses can miss those of real films by about 2 eV either way. Silica's is 9.9 eV against a measured 8.9 (Afanas'ev and Stesmans, 2000), and MgO's barriers on GaN are 2.3 eV for holes and 0.1 for electrons, against a measured 1.2 and 2.8 (Supardan and colleagues, 2019)."], "quench_ps": 14.4, "partly_crystallised": false, "density_g_cm3": 3.962, "optical_permittivity_zz": 3.303, "gap_ev": {"r2scan": 3.653, "hse06": 4.595, "dielectric_dependent_pbe0": 5.805, "dielectric_dependent_pbe0_with_vibrations": 5.621}, "cations": {"La": {"anions_around": 6.5, "median_bond_angstrom": 2.481}, "Mg": {"anions_around": 4.5, "median_bond_angstrom": 2.022}}, "largest_force_left_ev_angstrom": 0.053, "structure_from_learned_potential": {"lattice_angstrom": [[11.743, 0.0, 0.0], [0.0, 11.743, 0.0], [0.0, 0.0, 11.743]], "sites_fractional": [["O", 0.8681, 0.9198, 0.6407], ["Mg", 0.1975, 0.4037, 0.5069], ["O", 0.3767, 0.2907, 0.3815], ["Mg", 0.1577, 0.1944, 0.6393], ["O", 0.5174, 0.3915, 0.6621], ["O", 0.9436, 0.0156, 0.0232], ["O", 0.4846, 0.8611, 0.9795], ["O", 0.5953, 0.2952, 0.9352], ["La", 0.7837, 0.031, 0.3971], ["Mg", 0.996, 0.186, 0.8177], ["O", 0.3081, 0.6613, 0.2531], ["O", 0.2669, 0.1834, 0.0322], ["O", 0.3427, 0.4342, 0.152], ["O", 0.83, 0.1526, 0.8205], ["Mg", 0.8127, 0.5364, 0.6284], ["O", 0.2226, 0.0541, 0.5788], ["Mg", 0.69, 0.5627, 0.1624], ["O", 0.7113, 0.1303, 0.5782], ["La", 0.0994, 0.6631, 0.5599], ["Mg", 0.7148, 0.3243, 0.2816], ["La", 0.3015, 0.4877, 0.7535], ["Mg", 0.4166, 0.2659, 0.7158], ["Mg", 0.2033, 0.2761, 0.8968], ["Mg", 0.8178, 0.6573, 0.3548], ["Mg", 0.3107, 0.1381, 0.4558], ["La", 0.4566, 0.1614, 0.9693], ["O", 0.7924, 0.4902, 0.3002], ["Mg", 0.6459, 0.8807, 0.9974], ["Mg", 0.133, 0.598, 0.9441], ["Mg", 0.4305, 0.9331, 0.1318], ["O", 0.0986, 0.8327, 0.9274], ["O", 0.8678, 0.2404, 0.3855], ["O", 0.4565, 0.5736, 0.8509], ["O", 0.5229, 0.6209, 0.0891], ["Mg", 0.1426, 0.6346, 0.2968], ["O", 0.7933, 0.8591, 0.9207], ["O", 0.1758, 0.4657, 0.3415], ["O", 0.9748, 0.5563, 0.918], ["O", 0.6482, 0.6638, 0.2905], ["Mg", 0.6534, 0.0825, 0.1508], ["Mg", 0.8069, 0.5542, 0.914], ["O", 0.7816, 0.1688, 0.0886], ["O", 0.155, 0.626, 0.7733], ["O", 0.8117, 0.6306, 0.0706], ["Mg", 0.4822, 0.3767, 0.4931], ["Mg", 0.0201, 0.1589, 0.3881], ["Mg", 0.3021, 0.8215, 0.3044], ["Mg", 0.2706, 0.5782, 0.114], ["O", 0.6427, 0.4003, 0.1453], ["Mg", 0.9572, 0.5543, 0.1011], ["O", 0.7178, 0.535, 0.7709], ["O", 0.2632, 0.9199, 0.1323], ["O", 0.7455, 0.6172, 0.5038], ["Mg", 0.3461, 0.4516, 0.3158], ["O", 0.0434, 0.4737, 0.5742], ["Mg", 0.1571, 0.9957, 0.2532], ["O", 0.1743, 0.4334, 0.9684], ["O", 0.1741, 0.1262, 0.807], ["Mg", 0.9814, 0.3186, 0.6119], ["Mg", 0.2917, 0.0299, 0.7285], ["O", 0.1585, 0.783, 0.4018], ["Mg", 0.5611, 0.5495, 0.7232], ["Mg", 0.5592, 0.0624, 0.6094], ["Mg", 0.728, 0.3121, 0.0372], ["O", 0.697, 0.9202, 0.152], ["O", 0.572, 0.9103, 0.6834], ["Mg", 0.4394, 0.8128, 0.654], ["O", 0.3454, 0.8784, 0.774], ["La", 0.8827, 0.8392, 0.1088], ["O", 0.9885, 0.1411, 0.6494], ["O", 0.3642, 0.3227, 0.8623], ["O", 0.1047, 0.631, 0.1244], ["O", 0.1142, 0.8494, 0.6577], ["O", 0.6353, 0.9026, 0.4393], ["O", 0.9857, 0.6386, 0.3664], ["Mg", 0.466, 0.9324, 0.4132], ["O", 0.4859, 0.0947, 0.1596], ["O", 0.0443, 0.3457, 0.7755], ["O", 0.2839, 0.989, 0.3627], ["Mg", 0.4996, 0.1769, 0.3218], ["La", 0.1387, 0.0313, 0.9927], ["Mg", 0.2103, 0.7865, 0.8075], ["O", 0.099, 0.266, 0.4853], ["La", 0.4841, 0.4438, 0.0136], ["O", 0.0005, 0.9945, 0.424], ["O", 0.8242, 0.3698, 0.6121], ["O", 0.9878, 0.3965, 0.1491], ["O", 0.6649, 0.1556, 0.3016], ["Mg", 0.0286, 0.985, 0.5919], ["Mg", 0.7913, 0.0582, 0.9489], ["La", 0.7137, 0.3189, 0.777], ["O", 0.5235, 0.6739, 0.6223], ["Mg", 0.2295, 0.9033, 0.5042], ["La", 0.6998, 0.7903, 0.5887], ["La", 0.9688, 0.428, 0.3601], ["Mg", 0.8317, 0.0779, 0.6769], ["O", 0.2755, 0.683, 0.9835], ["O", 0.9236, 0.6472, 0.6873], ["O", 0.4487, 0.1042, 0.7496], ["Mg", 0.9457, 0.166, 0.1085], ["La", 0.9416, 0.8086, 0.7975], ["Mg", 0.9946, 0.3834, 0.9513], ["O", 0.823, 0.3869, 0.9295], ["Mg", 0.4388, 0.7032, 0.9635], ["O", 0.2832, 0.3101, 0.6276], ["O", 0.4724, 0.8397, 0.2679], ["Mg", 0.4805, 0.6642, 0.2484], ["Mg", 0.65, 0.8283, 0.2849], ["O", 0.4718, 0.0903, 0.4709], ["La", 0.1765, 0.3161, 0.1508], ["Mg", 0.1686, 0.7882, 0.0822], ["O", 0.6313, 0.3601, 0.4244], ["O", 0.4701, 0.5336, 0.3955], ["Mg", 0.0012, 0.8342, 0.3523], ["Mg", 0.5049, 0.951, 0.8306], ["O", 0.074, 0.1427, 0.2248], ["O", 0.0561, 0.8688, 0.1964], ["Mg", 0.746, 0.275, 0.5021], ["Mg", 0.4057, 0.6427, 0.5033], ["Mg", 0.0196, 0.5166, 0.7531], ["O", 0.8329, 0.8269, 0.3233], ["O", 0.2775, 0.5538, 0.5626], ["O", 0.6196, 0.0372, 0.9393], ["Mg", 0.6432, 0.5281, 0.4001], ["O", 0.0437, 0.224, 0.9806], ["O", 0.3745, 0.814, 0.501]]}, "structure_after_r2scan": {"lattice_angstrom": [[11.94, 0.028, -0.062], [0.028, 11.493, 0.026], [-0.062, 0.026, 11.88]], "sites_fractional": [["O", 0.8591, 0.9211, 0.6461], ["Mg", 0.1963, 0.4036, 0.5112], ["O", 0.3794, 0.3, 0.4046], ["Mg", 0.1532, 0.1906, 0.636], ["O", 0.5127, 0.3937, 0.6656], ["O", 0.9152, 0.9741, 0.9543], ["O", 0.4871, 0.8633, 0.9724], ["O", 0.5981, 0.2906, 0.9354], ["La", 0.787, 0.0208, 0.4082], ["Mg", 0.9906, 0.1881, 0.8141], ["O", 0.3183, 0.6513, 0.2809], ["O", 0.2597, 0.1752, 0.028], ["O", 0.3418, 0.4333, 0.1561], ["O", 0.8246, 0.175, 0.8149], ["Mg", 0.8214, 0.5429, 0.6229], ["O", 0.237, 0.0613, 0.5792], ["Mg", 0.7211, 0.5429, 0.1782], ["O", 0.7081, 0.1301, 0.5791], ["La", 0.0963, 0.6717, 0.559], ["Mg", 0.7249, 0.311, 0.2836], ["La", 0.3131, 0.5006, 0.7462], ["Mg", 0.4096, 0.2683, 0.7194], ["Mg", 0.2131, 0.2724, 0.8922], ["Mg", 0.823, 0.6601, 0.355], ["Mg", 0.321, 0.1368, 0.4538], ["La", 0.4592, 0.1512, 0.9627], ["O", 0.7936, 0.4765, 0.3167], ["Mg", 0.6508, 0.8692, 0.9793], ["Mg", 0.1415, 0.5855, 0.9475], ["Mg", 0.4354, 0.9207, 0.127], ["O", 0.1051, 0.8405, 0.9241], ["O", 0.8663, 0.2343, 0.3803], ["O", 0.4681, 0.5733, 0.8564], ["O", 0.4722, 0.6258, 0.0953], ["Mg", 0.1504, 0.6312, 0.3004], ["O", 0.7743, 0.767, 0.9138], ["O", 0.1749, 0.4581, 0.3422], ["O", 0.9789, 0.5697, 0.9237], ["O", 0.6542, 0.6554, 0.2806], ["Mg", 0.656, 0.0764, 0.1543], ["Mg", 0.807, 0.5889, 0.9175], ["O", 0.7861, 0.1699, 0.0935], ["O", 0.1588, 0.6209, 0.7734], ["O", 0.8339, 0.6282, 0.1012], ["Mg", 0.4843, 0.3942, 0.5012], ["Mg", 0.0218, 0.1538, 0.3877], ["Mg", 0.3091, 0.8244, 0.3073], ["Mg", 0.303, 0.6012, 0.1228], ["O", 0.6451, 0.3963, 0.152], ["Mg", 0.9761, 0.551, 0.1022], ["O", 0.7217, 0.5492, 0.7587], ["O", 0.2706, 0.8998, 0.144], ["O", 0.7463, 0.6227, 0.5002], ["Mg", 0.3441, 0.4592, 0.3215], ["O", 0.0408, 0.4782, 0.5717], ["Mg", 0.168, 0.999, 0.2423], ["O", 0.1579, 0.4164, 0.9662], ["O", 0.1652, 0.1267, 0.8067], ["Mg", 0.9767, 0.3223, 0.6159], ["Mg", 0.2849, 0.0255, 0.7314], ["O", 0.1581, 0.7905, 0.3907], ["Mg", 0.5632, 0.5545, 0.7253], ["Mg", 0.5579, 0.0674, 0.6175], ["Mg", 0.7244, 0.3154, 0.037], ["O", 0.6954, 0.9099, 0.1366], ["O", 0.5639, 0.908, 0.6756], ["Mg", 0.4313, 0.8149, 0.6455], ["O", 0.3454, 0.8709, 0.7724], ["La", 0.8733, 0.8303, 0.1032], ["O", 0.9838, 0.1389, 0.6505], ["O", 0.3678, 0.3294, 0.8682], ["O", 0.1235, 0.6265, 0.1295], ["O", 0.1162, 0.8541, 0.6518], ["O", 0.6442, 0.8879, 0.4399], ["O", 0.9892, 0.6395, 0.3641], ["Mg", 0.4809, 0.9302, 0.4148], ["O", 0.4955, 0.081, 0.1314], ["O", 0.0126, 0.3546, 0.7772], ["O", 0.2805, 0.0007, 0.3595], ["Mg", 0.527, 0.2059, 0.368], ["La", 0.1108, 0.035, 0.9957], ["Mg", 0.2134, 0.7814, 0.816], ["O", 0.0911, 0.2668, 0.489], ["La", 0.4833, 0.4418, 0.0183], ["O", 0.9953, 0.9899, 0.4292], ["O", 0.8218, 0.3742, 0.6047], ["O", 0.9824, 0.3863, 0.1543], ["O", 0.6651, 0.1426, 0.3038], ["Mg", 0.0139, 0.9775, 0.5944], ["Mg", 0.7873, 0.0823, 0.9435], ["La", 0.7166, 0.3386, 0.7791], ["O", 0.5084, 0.6693, 0.6214], ["Mg", 0.2256, 0.9132, 0.4969], ["La", 0.6978, 0.7839, 0.6057], ["La", 0.9759, 0.4259, 0.3685], ["Mg", 0.8253, 0.083, 0.682], ["O", 0.2724, 0.6844, 0.973], ["O", 0.9283, 0.6558, 0.6848], ["O", 0.442, 0.103, 0.7507], ["Mg", 0.9424, 0.2153, 0.1319], ["La", 0.9384, 0.8162, 0.8112], ["Mg", 0.9823, 0.3838, 0.9418], ["O", 0.8115, 0.4118, 0.9406], ["Mg", 0.4321, 0.7079, 0.954], ["O", 0.2662, 0.3197, 0.6495], ["O", 0.4802, 0.839, 0.2707], ["Mg", 0.4886, 0.6603, 0.2564], ["Mg", 0.6549, 0.8246, 0.2792], ["O", 0.4784, 0.0883, 0.4766], ["La", 0.1815, 0.3212, 0.1451], ["Mg", 0.1652, 0.7894, 0.0766], ["O", 0.6233, 0.3442, 0.4227], ["O", 0.48, 0.5355, 0.3988], ["Mg", 0.0051, 0.8385, 0.3375], ["Mg", 0.5043, 0.9456, 0.8226], ["O", 0.0729, 0.1466, 0.2246], ["O", 0.049, 0.8871, 0.1767], ["Mg", 0.7492, 0.2736, 0.5022], ["Mg", 0.3994, 0.648, 0.4918], ["Mg", 0.0193, 0.5259, 0.7561], ["O", 0.837, 0.8303, 0.3124], ["O", 0.2759, 0.5577, 0.555], ["O", 0.636, 0.0232, 0.9082], ["Mg", 0.649, 0.5244, 0.4], ["O", 0.0151, 0.2137, 0.9813], ["O", 0.3716, 0.8212, 0.4922]]}, "run_times": ["r²SCAN and HSE06 on the channel's crystal in our DFT code (4 atoms): 11 s on 16 vCPUs (Intel Xeon).", "melt, quench and vibrations of the glass with PET-MAD, 6 runs (126 atoms): 1,002 to 2,464 s each on 4 vCPUs (AMD EPYC, Intel Xeon).", "r²SCAN relaxation of the glass in our DFT code, 6 runs (126 atoms): 178 to 383 s each on 16 vCPUs (AMD EPYC, Intel Xeon).", "levels of the glass in our DFT code, once with HSE06 and twice with dielectric-dependent PBE0, 6 runs (126 atoms): 284 to 640 s each on 16 vCPUs (AMD EPYC, Intel Xeon).", "melt and quench of the insulator on the channel with PET-MAD, 10 runs (303 atoms): 754 to 2,238 s each on 16 vCPUs (AMD EPYC, Intel Xeon).", "r²SCAN relaxation of the stack in our DFT code, 10 runs (393 atoms): 368 to 1,108 s each on 16 vCPUs (AMD EPYC, Intel Xeon)."]}